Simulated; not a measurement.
{"what": "Decomposition of CH2NCCH in the gas", "formula": "C3H3N", "about": "The first step by which one uncharged molecule falls into two, in the gas, which competes with atomic layer deposition. Routes of several steps, chains of radicals, reactions between molecules and those on surfaces weren't searched, and any of them can be far faster. The molecule is a precursor, a co-reactant or a possible by-product of a cycle that deposits a conductor, and may never have been made. Formulas show which atoms are joined, and no multiple bonds.", "method": {"program": "The DFT code, in Gaussian basis sets, with all electrons and scalar relativity (X2C), but for the values that are marked as in plane waves.", "search": "The learned potential OrbMol-v2 searched each species' shapes, conformers and spins. It also ranked the breaking of every bond outside a ring, and the usual eliminations, in which an atom or group moves through a ring of up to six to another that then leaves. It sought the saddles of up to six with low products. DFT followed the loss of each ligand from a metal, and what the potential found likeliest of the rest. Retro-ene steps, those that break two bonds of a ring, and most within one alkyl group weren't searched.", "structures": "The lowest few forms of each low spin, and the saddles, were relaxed in PBE0-D3(BJ), which also gave the harmonic vibrations. That used x2c-TZVPPall on C and H, and the energies' basis on other atoms.", "energies": "Single points on those structures, each with a search for lower electronic states, in x2c-TZVPPall (quadruple zeta from K on) with added diffuse functions, and with no counterpoise correction. Open shells are unrestricted, and so is a singlet where that lowers it. Each species has the spin that is lowest in ωB97M-V, which is the main method, and a saddle has the molecule's. ωB97M(2) is a double hybrid, which can fail badly for a partly filled d shell.", "CCSD(T)": "On restricted Hartree–Fock orbitals, in x2c-TZVPPall, plus MP2's change on going to x2c-QZVPPall with added diffuse functions. Hf to Hg instead have cc-pwCVTZ-PP and cc-pwCVQZ-PP, with core potentials. The valence is correlated, with any shells just under it. It isn't extrapolated to a complete basis.", "plane_waves": "Four functionals that are used on metals' surfaces are shown for comparison, and enter no rate. They are PAW single points on the same structures and spins, with 10 Å or more between periodic images, and cutoffs centred on 510 or 570 eV. RPBE has no dispersion, and optB88-vdW is close kin to rev-vdW-DF2, so their agreement shows little.", "thermal_terms": "An ideal gas of rigid rotors with unscaled harmonic vibrations, in one conformer. The entropy of modes under about 100 cm⁻¹ is damped by Grimme's formula. All the methods share these terms, and the spin–orbit shift.", "charges_and_bond_orders": "Intrinsic charges come from the DFT code's own form of intrinsic atomic orbitals, and bond orders are Wiberg–Mayer indices in similar orbitals.", "rates": "A channel with a saddle has transition-state theory's rate, with no tunnelling. One without is a rough ceiling, as no path was calculated: the equilibrium constant, times the rate at which its products would rejoin at every collision of hard spheres 5 Å across. That ceiling and kT/h cap every channel. A barrier to rejoining, a change of spin or the need to line up can make the real rate lower by powers of ten. Each is then slowed to 100 Pa of N2 by Lindemann and Hinshelwood's formula, with strong collisions and harmonic states. They're forward rates alone, and an error of 10 kJ/mol changes one 8-fold at 300 °C. The shared entropies' error can be tenfold too, and isn't in the spread."}, "check_against_measurements": "On 36 measured main-group bond enthalpies (nearly all to H, halogens or alkyls, and none of them to Ga or In), ωB97M-V is off by a mean of 10 kJ/mol (3.1%), and passes the marks that were set beforehand. Against 5 measured rates of silanes' and aluminium alkyls' eliminations at high pressure, the rates were off by a mean factor of 18.1 in ωB97M-V, 19.8 in PBE0-D3(BJ) and 86.0 in r²SCAN-D4. As free-energy barriers, in ωB97M-V, 8 differences between them of over 0.2 eV (0.68 on average) were 29% off, and 100% had the right sign. So ωB97M-V missed our pass mark (tenfold, with differences under 50% off and 85% right in sign). No transition metal's rate was checked, nor the slowing at low pressure.", "searched": {"starts_of_the_molecule": 32, "channels_ranked_by_the_learned_potential": 6, "saddles_sought": 0, "saddles_that_it_found": 0}, "doubts": ["A molecule with a ring or a multiple bond often falls apart fastest by a shift of hydrogen, a retro-ene step or its ring's opening, which the total lacks."], "channels": [{"reaction": "CH2NCCH → CHCNCH + H", "how": "a covalent bond breaks", "products_less_the_molecule": {"enthalpy_at_298_K_kJ_per_mol": {"ωB97M-V": 417.3, "PBE0-D3(BJ)": 401.6, "r²SCAN-D4": 396.3, "ωB97M(2)": 417.7, "CCSD(T)": 417.7}, "agreement": "They agree on its sign, and span 21 kJ/mol, or 5% of ωB97M-V's.", "the_same_in_plane_waves": {"rev-vdW-DF2": 403.1, "r²SCAN+rVV10": 396.6, "optB88-vdW": 400.0, "RPBE": 383.3}, "PBE0-D3(BJ)_entropy_at_298_K_and_1_bar_J_per_mol_K": 119}, "ceiling_on_the_forward_rate_at_300_°C": {"log10_per_s_in_100_Pa_of_N2": {"ωB97M-V": -21.2, "PBE0-D3(BJ)": -19.8, "r²SCAN-D4": -19.3, "ωB97M(2)": -21.2, "CCSD(T)": -21.2}, "in_ωB97M-V": {"at_high_pressure": {"log10_per_s": -21.1, "Arrhenius_energy_kJ_per_mol": 420, "log10_of_the_prefactor_per_s": 17.1}, "log10_of_the_share_of_10_Pa_of_this_reactant_that_this_step_alone_would_split_at_equilibrium": -13.8}}}, {"reaction": "CH2NCCH → CH2N + CHC", "how": "a covalent bond breaks", "products_less_the_molecule": {"enthalpy_at_298_K_kJ_per_mol": {"ωB97M-V": 457.6, "PBE0-D3(BJ)": 459.9, "r²SCAN-D4": 437.9, "ωB97M(2)": 454.8, "CCSD(T)": 437.7}, "agreement": "They agree on its sign, and span 22 kJ/mol, or 5% of ωB97M-V's.", "the_same_in_plane_waves": {"rev-vdW-DF2": 466.5, "r²SCAN+rVV10": 439.3, "optB88-vdW": 456.5, "RPBE": 435.2}, "PBE0-D3(BJ)_entropy_at_298_K_and_1_bar_J_per_mol_K": 161}, "ceiling_on_the_forward_rate_at_300_°C": {"log10_per_s_in_100_Pa_of_N2": {"ωB97M-V": -23.8, "PBE0-D3(BJ)": -24.0, "r²SCAN-D4": -22.1, "ωB97M(2)": -23.6, "CCSD(T)": -22.1}, "in_ωB97M-V": {"at_high_pressure": {"log10_per_s": -23.3, "Arrhenius_energy_kJ_per_mol": 456, "log10_of_the_prefactor_per_s": 18.3}, "log10_of_the_share_of_10_Pa_of_this_reactant_that_this_step_alone_would_split_at_equilibrium": -14.6}}}], "these_channels_together": {"conditions": "10 Pa of the vapour in 100 Pa of N2. In ωB97M-V at 300 °C the fastest is CH2NCCH → CHCNCH + H, which has only a ceiling. It's for single molecules, with no oligomer counted.", "fastest_of_them_at_300_°C": "the same in every method", "log10_of_the_ceiling_on_the_forward_rate_per_s": {"100 °C": {"ωB97M-V": -41.6, "PBE0-D3(BJ)": -39.4, "r²SCAN-D4": -38.6, "ωB97M(2)": -41.6, "CCSD(T)": -41.6}, "200 °C": {"ωB97M-V": -29.2, "PBE0-D3(BJ)": -27.5, "r²SCAN-D4": -26.9, "ωB97M(2)": -29.3, "CCSD(T)": -29.2}, "300 °C": {"ωB97M-V": -21.2, "PBE0-D3(BJ)": -19.8, "r²SCAN-D4": -19.3, "ωB97M(2)": -21.2, "CCSD(T)": -21.2}, "400 °C": {"ωB97M-V": -15.6, "PBE0-D3(BJ)": -14.4, "r²SCAN-D4": -14.0, "ωB97M(2)": -15.6, "CCSD(T)": -15.6}}, "spread_across_methods_in_powers_of_ten": {"100 °C": 3.0, "200 °C": 2.3, "300 °C": 1.9, "400 °C": 1.6}, "°C_at_which_the_ceiling_on_the_forward_rate_reaches_0.01_per_s": {"ωB97M-V": "over 800", "PBE0-D3(BJ)": "over 800", "r²SCAN-D4": "over 800", "ωB97M(2)": "over 800", "CCSD(T)": "over 800"}, "°C_at_which_CH2NCCH → CHCNCH + H_alone_would_split_1%_of_10_Pa_of_its_reactant_at_equilibrium": {"ωB97M-V": "over 800", "PBE0-D3(BJ)": "over 800", "r²SCAN-D4": "over 800", "ωB97M(2)": "over 800", "CCSD(T)": "over 800"}}, "species": [{"species": "CH2NCCH", "spin_in_ωB97M-V": "singlet", "in_PBE0-D3(BJ)": {"bond_lengths_Å": {"C–H": [1.06, 1.09], "C–C": [1.2], "C–N": [1.27, 1.33]}, "dipole_moment_D": 1.81, "highest_filled_level_eV": -7.21, "orbital_gap_eV": 5.43, "zero_point_energy_kJ_per_mol": 129.6, "entropy_at_298_K_J_per_mol_K": 273, "atoms_Å": "C 0.000 0.000 0.000; H 0.128 0.892 0.563; C -0.154 -1.005 -0.645; N -0.240 -2.170 -1.282; C -1.014 -2.325 -2.276; H -1.650 -1.529 -2.668; H -1.043 -3.298 -2.757"}}, {"species": "CHCNCH", "spin_in_ωB97M-V": "doublet", "in_PBE0-D3(BJ)": {"bond_lengths_Å": {"C–H": [1.06, 1.09], "C–C": [1.2], "C–N": [1.23, 1.31]}, "atoms_Å": "C 0.000 0.000 0.000; H -0.499 0.573 0.742; C 0.554 -0.683 -0.823; N 1.202 -1.298 -1.785; C 1.427 -2.459 -2.123; H 2.021 -2.728 -3.001"}}, {"species": "H", "spin_in_ωB97M-V": "doublet"}, {"species": "CH2N", "spin_in_ωB97M-V": "doublet", "in_PBE0-D3(BJ)": {"bond_lengths_Å": {"C–H": [1.1], "C–N": [1.24]}, "atoms_Å": "C 0.000 0.000 0.000; H -0.014 0.587 0.927; H -0.360 -1.035 0.055; N 0.405 0.485 -1.063"}}, {"species": "CHC", "spin_in_ωB97M-V": "doublet", "in_PBE0-D3(BJ)": {"bond_lengths_Å": {"C–C": [1.2], "C–H": [1.06]}, "atoms_Å": "C 0.000 0.000 0.000; C 0.025 -1.120 -0.431; H 0.048 -2.114 -0.813"}}], "relaxed_again_in_plane_waves": {"method": "From the same search, relaxed in rev-vdW-DF2 with the spin held, and with vibrations by finite differences. Its entropy is harmonic, at 1 bar, with softer modes raised to 50 cm⁻¹.", "species": [{"species": "CH2NCCH", "in_rev-vdW-DF2": {"spin": "singlet", "entropy_at_298_K_J_per_mol_K": 276, "wavenumbers_cm⁻¹_(imaginary_as_negative)": "227 320 455 576 618 739 959 997 1180 1450 1623 2115 2954 3086 3393"}}]}, "run_times": ["search over shapes, conformers and spins, with the learned potential OrbMol-v2, 4 runs (3 to 7 atoms): 9 to 26 s each on 4 vCPUs (AMD EPYC, Intel Xeon).", "rev-vdW-DF2 relaxations and vibrations in plane waves, in the DFT code (7 atoms): 480 s on 8 vCPUs (AMD EPYC).", "single points in four functionals in plane waves, in the DFT code, 6 runs (1 to 7 atoms): 71 to 149 s each on 8 vCPUs (AMD EPYC).", "PBE0-D3(BJ) relaxations and vibrations, in the DFT code, 5 runs (1 to 7 atoms): 3 to 95 s each on 4 vCPUs (AMD EPYC).", "single points in four functionals, with PBE0's charges and bond orders, in the DFT code, 5 runs (1 to 7 atoms): 4 to 39 s each on 4 vCPUs (AMD EPYC).", "survey of the ways to fall apart, with the learned potential OrbMol-v2 (7 atoms): 22 s on 4 vCPUs (AMD EPYC).", "CCSD(T) in a triple-zeta basis, and MP2 in a quadruple-zeta one, in the DFT code, 2 runs (6 to 7 atoms): 8 to 28 s each on 8 vCPUs (AMD EPYC).", "CCSD(T) in a triple-zeta basis, and MP2 in a quadruple-zeta one, in the DFT code, 3 runs (1 to 4 atoms): 2 to 13 s each on 4 vCPUs (AMD EPYC)."]}